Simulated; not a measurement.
{"formula": "Ti5Si3", "space_group": "P6_3/mcm", "property": "the elastic constants, and the bulk, shear and Young's moduli, in a hybrid", "method": {"name": "small strains in a hybrid, starting from the crystal as relaxed in HSEsol", "program": "dft", "run_in": "HSEsol", "as_run": ["The DFT code strained the relaxed crystal in HSEsol. Its stresses are corrected for a coarse k-mesh by runs of r²SCAN. r²SCAN has next to no gap there, so that correction is rough."], "in_general": "The crystal is strained slightly along each independent direction, in the hybrid that relaxed it and its own magnetic order. Each cell's atoms are relaxed on a coarse k-mesh, and r²SCAN's change of stress on a fine one corrects for that, except in a magnetic or correlated insulator, or where a strain nearly closes r²SCAN's gap. The moduli are Hill's means at 0 K. The DFT code relaxes the crystal and each strained cell's atoms, and gives the stresses. Our own scripts combine them and fit the constants.", "caveats": ["Those differ slightly, which adds to the error of any difference between the runs, and can by itself fail a check."]}, "caution": "Some of these results are doubtful; see the notes after them.", "values": {"bulk_modulus_in_GPa": 165, "shear_modulus_in_GPa": 115, "Young's_modulus_in_GPa": 280}, "structure": {"cell": {"a": 7.366, "c": 5.053}, "sites": [["Ti", "4d", "1/3", "2/3", 0], ["Ti", "6g", 0.2499, 0, 0.25], ["Si", "6g", 0.6077, 0, 0.25]], "relaxed_in": "HSEsol", "starting_structure": "a measured one from the Crystallography Open Database"}, "notes_on_the_results": {"notes": ["The DFT code strained the relaxed crystal in HSEsol. Its stresses are corrected for a coarse k-mesh by runs of r²SCAN. r²SCAN has next to no gap there, so that correction is rough.", "Elastic constants in GPa (atoms relaxed under strains of about 2%, x along a and y in the plane of a and b): C₁₁ = 334, C₁₂ = 128, C₁₃ = 59.2, C₃₃ = 327, C₄₄ = 114.", "A polycrystal, by Hill's mean: bulk modulus 165 GPa, shear modulus 115 GPa, Young's modulus 280 GPa, Poisson's ratio 0.22.", "With 80 k-points on the coarse mesh in place of 45, the bulk and shear moduli are 165 and 115 GPa, and single strains' stiffnesses move by up to 1%.", "Held at the hybrid's lattice and not its own, and with its atoms relaxed, r²SCAN gives a bulk modulus of 169 GPa and a shear modulus of 111 GPa."], "on_the_method": {"caveats": ["With 80 k-points on the coarse mesh in place of 45, the bulk and shear moduli are 165 and 115 GPa, and single strains' stiffnesses move by up to 1%."]}}, "run_times": {"this_calculation": ["r²SCAN relaxation in a fixed cell for the elastic constants, 5 runs (16 atoms, 768 k-points): from 37 s (4 steps) to 3.1 min (5 steps) on 16 vCPUs, summing to 6.4 min.", "HSEsol relaxation in a fixed cell for the elastic constants, 4 runs (16 atoms, 45 k-points): from 82 s (5 steps) to 3.2 min (6 steps) on 16 vCPUs, summing to 9.7 min.", "r²SCAN single point for the elastic constants, 8 runs (16 atoms): from 6 s (45 k-points) to 10 s (80 k-points) on 4 vCPUs (AMD EPYC), summing to 62 s.", "r²SCAN single point for the elastic constants, 4 runs (16 atoms, 768 k-points): 6 to 18 s each on 16 vCPUs, summing to 48 s.", "HSEsol single point for the elastic constants, 4 runs (16 atoms, 80 k-points): 55 s to 2.8 min each on 16 vCPUs, summing to 7.7 min.", "Together these used 6.6 vCPU-hours."]}}